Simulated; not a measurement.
{"formula": "Sc7P3", "space_group": "P6_3mc", "property": "orbital make-up of the electronic states", "method": {"name": "r²SCAN, with Löwdin's projections of the states", "program": "our DFT code", "known_error": "In our tests on 61 crystals, our DFT code and VASP agreed within 0.05 eV on a centre and 1 point on a share nine times in ten, but another choice of orbitals often changes a share by 10 to 60% of itself, and typically moves a centre by 0.1 eV, or by 0.3 for an early metal's d and 0.7 for a metal's p."}, "notes": ["Our DFT code projects the states on free atoms' orbitals, made orthogonal by Löwdin's method, and our own script averages over energy, so counts and shares are approximate.", "A shell's centre is the mean energy of the middle 80% of its filled states, over all its element's atoms, and its marks are the means around their 10% and 90% points. Its count includes its share of the bonds, so a formally empty shell has one too.", "Energies are from the Fermi level, and states are counted down to −17 eV. A shell may have gaps between its marks, so its centre is a mean and needn't be a level. Weight in a distant band can pull a mark far out, and the centre too.", "Densities of states are of both spins, and are converged to about 5%, except beside narrow peaks and in dips. Those at the Fermi level are averaged over about 0.1 eV, so beside a steep edge they take in its tail.", "The rest of the states lies in shells that aren't named, such as most elements' outer s, or in no orbital, as between the atoms. Most metals' empty p shells aren't projected on, so their neighbours' counts and shares take in part of that weight.", "The d shell of Sc is wide enough to take in part of the neighbours' states, so its weight in the filled states and at the Fermi level can be too high."], "caution": "The crystal's structure or ground state is in some doubt; see the notes after the results.", "values": {"filled_shells": {"Sc 3d": {"electrons_per_atom": 1.9, "centre_eV": -1.64, "lower_mark_eV": -5.5, "upper_mark_eV": -0.2}, "P 3p": {"electrons_per_atom": 4.1, "centre_eV": -3.83, "lower_mark_eV": -5.0, "upper_mark_eV": -2.7}}, "states_at_the_fermi_level_per_eV_per_atom": 0.56, "mean_states_per_eV_per_atom_in_ranges_from_the_fermi_level": {"−1.5 to 0 eV": 0.72, "−0.3 to 0 eV": 0.67, "0 to 0.3 eV": 0.58, "0 to 1.5 eV": 0.97}, "shares_at_the_fermi_level_percent": {"Sc 3d": 87, "P 3p": 2, "the rest": 10}, "states_at_the_fermi_level_per_eV_per_atom_of_its_element": {"Sc 3d": 0.7, "P 3p": 0.044}}, "structure": {"cell": {"a": 8.97, "c": 5.675}, "sites": [["Sc", "2b", "1/3", "2/3", 0], ["Sc", "6c", 0.1237, 0.8763, 0.1715], ["Sc", "6c", 0.4651, 0.5349, 0.4356], ["P", "6c", 0.1915, 0.8085, 0.728]], "relaxed_in": "r²SCAN", "starting_structure": "a calculated one from the Materials Project"}, "ground_state": {"method": "r²SCAN", "program": "our DFT code", "energy_above_hull_meV_per_atom": 9, "magnetic_order": "ferromagnetic"}, "notes_on_the_results": {"notes": ["Within 1.5 eV of the Fermi level the density of states, per eV and atom and averaged over about 0.1 eV, is highest (1.41) at +0.65 eV. It stays above half of that from +0.23 to +1.18 eV. Within 1.5 eV of the Fermi level it is lowest (0.28) at −1.45 eV.", "The remaining notes are on the crystal's structure and ground state.", "DFT often gives a metal weak moments that the real one lacks, so this one's may not be real."]}, "run_times": {"this_property": ["Our DFT code, r²SCAN single point with density of states (20 atoms, 150 k-points, 972-point k-mesh for the density of states, spin-polarised): 2.1 min on 16 vCPUs (AMD EPYC)."]}}